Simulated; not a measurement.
{"formula": "HfTiMn2", "space_group": "P4/mmm", "property": "plasma frequency and Fermi velocity", "method": {"name": "r²SCAN", "program": "The DFT code and BoltzTraP2 26.3.1", "known_error": "In our tests on 28 metals, its plasma frequencies missed the measured ones by 13% in the median and were mostly too high, most of all in the magnets Fe and FeSn, at 1.7 and 2.6 times the measured."}, "notes": ["BoltzTraP2 interpolated the bands from 294 irreducible k-points. The sums over the Fermi surface are at 300 K, without spin–orbit coupling. The plasma frequency is Drude's, unscreened. All electrons are taken to have one mean free path λ, which isn't calculated. Correlations that make electrons heavier are left out.", "These are the figures of the magnetic order that is given, and can change much with that order.", "The remaining notes are on the crystal's structure and ground state.", "r²SCAN can give a metal moments that are too large, or that the real one lacks, and can choose the wrong order.", "r²SCAN's large moments on Mn made several metals' volumes over 5% too large in our tests."], "structure": {"cell": {"a": 4.493, "c": 3.229}, "sites": [["Hf", "1a", 0, 0, 0], ["Ti", "1c", 0.5, 0.5, 0], ["Mn", "2e", 0, 0.5, 0.5]], "relaxed_in": "r²SCAN", "starting_structure": "a calculated one from the Alexandria database"}, "values": {"plasma_frequency_eV": 5.88, "rms_fermi_velocity_1e5_m_per_s": 4.11, "resistivity_times_mean_free_path_1e-16_ohm_m2": 6.6, "lowest_plasma_frequency_eV": 5.83, "highest_plasma_frequency_eV": 6.0, "resistivity_times_mean_free_path_along_best_axis_1e-16_ohm_m2": 6.04, "resistivity_times_mean_free_path_along_worst_axis_1e-16_ohm_m2": 6.92, "spin_polarisation_of_current_percent": 19}, "ground_state": {"method": "r²SCAN", "program": "dft", "energy_above_hull_meV_per_atom": 111, "magnetic_order": "ferrimagnetic"}, "notes_on_the_results": {"notes": ["The plasma frequency is 5.83 eV in the ab plane and 6.00 along c, with a root mean square of 5.88.", "The resistivity times λ is 6.92 × 10⁻¹⁶ Ω m² in the ab plane and 6.04 along c, with a harmonic mean of 6.60.", "The mean plasma frequency is 4.54 eV for the majority spin and 3.74 eV for the minority spin, which add in squares. In these sums the two spins have 0.28 and 1.00 states per eV and atom, with root-mean-square velocities of 6.73 and 2.96 × 10⁵ m/s. With one relaxation time, the current's spin polarisation is 19%, in favour of the majority spin."]}, "run_times": {"this_property": ["r²SCAN single point with band energies, 3 runs (4 atoms, 3,328 k-points, spin-polarised): from 16 s (bands at 294 k-points) to 22 s (bands at 320 k-points) on 16 vCPUs (Intel Xeon), summing to 57 s.", "BoltzTraP2, band interpolation and Boltzmann transport, 2 runs (4 atoms, 12 bands): 13 s (120 irreducible k-points) and 14 s (294 irreducible k-points) on 4 vCPUs (AMD EPYC).", "Together these used 17 vCPU-minutes."]}}